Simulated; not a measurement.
{"subject": "Diffusion of one Bi adatom at a B step (with a triangular microfacet) of Os(0001)", "series": ["Adatoms at a B step (with a triangular microfacet) of Os(0001), in which the adatom changes", "Bi adatoms at a B step (with a triangular microfacet) of metals' close-packed faces, in which the substrate's metal changes"], "substrate": "The cell has Os₁₀₈ and one adatom, in 8.19 × 19.40 Å at 90°, and is 24.8 Å high. It was cut from the hcp crystal (a = 2.731 Å in r²SCAN+rVV10, and r²SCAN+rVV10's c/a of 1.578), with close-packed rows along x, and its lowest 54 atoms are held. The slab is the vicinal (1 0 -1 8) face, whose straight steps have no kinks and lie only four or five rows apart. The clean slab was relaxed in each semilocal method, also from one random shake, which found nothing lower by over 0.02 eV. No other reconstruction was tried, whatever the real face does.", "method": {"r²SCAN+rVV10": "Plane-wave PAW in the DFT code, with a cutoff of 570 eV (the middle of a smooth one), 4 × 2 k-points shifted off Γ, Gaussian smearing of 0.15 eV extrapolated to zero, and a dipole correction. Sites and saddles were run without spin, unless a test of each found a lower magnetic state. Each site and saddle is converged to 0.03 eV/Å on DFT's own forces, and each saddle's DFT curvature along its path is negative or nearly zero, unless a doubt says otherwise. Forces had an SCF tolerance of 1e-6 eV an atom, which is looser than the default. Each energy had the default, and the program's search for lower electronic states.", "PBEsol": "Converged in the same way at its own lattice constant (-0.1%), with a cutoff of 420 eV. Its points began at r²SCAN+rVV10's, and it had no search of its own for other sites or paths.", "RPBE": "Converged in the same way at its own lattice constant (+1.2%), with a cutoff of 420 eV. Its points began at r²SCAN+rVV10's, and it had no search of its own for other sites or paths.", "search": "The learned potential PET-MAD-S v1.6.0, corrected to this case's 35 r²SCAN+rVV10 points, proposed the structures. From 19 unlike places it found 11 sites and traced 4 paths between sites, and 3 exchanges with one surface atom, of which DFT followed the lowest if it came within about 0.6 eV of the hops. Every energy here is DFT's, but which sites a saddle joins, and the stability of each point in other directions, rest on that corrected potential. An exchange that DFT didn't follow can still end far below the adatom's lowest site.", "left_out": "The energies have no zero-point or thermal part, and no spin–orbit coupling. The cell is neutral, and the surface has no defects but those named."}, "known_errors": ["Against 5 measured barriers along steps, r²SCAN+rVV10's median error is 35% (0.27 eV), and against 10 measured Ehrlich–Schwoebel barriers it is 0.15 eV (120% of their mean size), with 0.68 eV the worst. PBEsol's are 39% and 136%, and RPBE's 30% and 98%. Always guessing the median measured value would err by 18% and 0.05 eV (44%), so both miss our marks. It was noticed afterwards that one measured descent probably counts from a trap at the step's brink. Counted so, r²SCAN+rVV10's median error falls to 0.10 eV (85%), which still misses. Real steps have kinks, at which descent can be easier. On flat faces, mostly of metals, r²SCAN+rVV10's barriers have a median error of 26% against 87 measurements, which misses our mark of 20%.", "Against 26 measured adsorption energies of metal atoms, nearly all on metals, r²SCAN+rVV10's median error is 26% (0.53 eV; always guessing the measured median gives 15%), and it binds too strongly in 21. That misses our mark of 10%.", "A harder search from other starts, begun on another potential, was made for 7 random cases of this sort (1 slower one had not ended, and may do worse). It changed none of 27 barriers by over 0.03 eV, and 1 more had a value in only one of the searches. Rearranged structures are only met by chance, and it met one over 0.1 eV below the usual search's lowest in none of those cases.", "In 4 random cases at steps, one more layer with a finer k-mesh and more vacuum changed barriers by a mean of 0.02 eV (4% of their mean size) and at most 0.05 eV, and adsorption energies by a mean of 0.01 eV (1% or less of their mean size) and at most 0.01 eV. It changed one case's Ehrlich–Schwoebel barriers by more, from +0.09 to -0.06 eV by a hop, and from -0.07 to -0.16 by exchange. Wider terraces weren't tried. "], "meanings": "An adsorption energy is from the clean slab and the free atom, and is negative where the atom binds. The terrace's hop runs along the step, between the first and second rows behind the edge's own. A barrier for descending counts from the lowest site at the brink, or from the terrace's if the brink has none. An Ehrlich–Schwoebel barrier is the descent's saddle less that of the terrace's hop. In an exchange the adatom takes the place of an atom of the edge, and pushes it out to the step's foot. Exchange on the terrace and along the foot isn't covered, though on some (100) faces it is the terrace's easier move.", "energies_eV": {"barrier for hopping along the step's foot": {"r²SCAN+rVV10": 0.537, "PBEsol": 0.547, "RPBE": 0.464}, "barrier for descending by a hop": {"r²SCAN+rVV10": 0.558, "PBEsol": 0.577, "RPBE": 0.522}, "energy at the step's foot, from the terrace": {"r²SCAN+rVV10": -0.478, "PBEsol": -0.545, "RPBE": -0.36}, "adsorption energy at the step's foot": {"r²SCAN+rVV10": -4.769, "PBEsol": -5.087, "RPBE": -3.959}}, "agreement_between_methods": ["The barrier for hopping along the step's foot spans 0.083 eV among these 3 methods, or 16% of their mean size.", "The adsorption energy at the step's foot spans 1.128 eV among these 3 methods, or 24% of their mean size.", "They agree on the sign of each energy that more than one of them gives."], "rates_per_second": {"about": "At 25, 100, 250 and 400 °C, for crossing one copy of that saddle from the site that its barrier counts from, by transition-state theory with no tunnelling or recrossing. Every method takes r²SCAN+rVV10's prefactors, which treat the adatom alone, on a held slab, as a quantum harmonic oscillator. The prefactors haven't been checked against measurements, and an error of 0.1 eV in a barrier changes a rate 49-fold at 25 °C and 5.6-fold at 400 °C.", "hopping on the terrace": {"prefactor": "1.3e12, 1.3e12, 1.3e12, 1.3e12 (from vibrations of 1.6, 1.8 and 4.1 THz at the site, and 2.1 and 4.1 THz across the saddle)", "r²SCAN+rVV10": "1.9e7, 1.8e8, 2.3e9, 9.5e9", "PBEsol": "5.2e7, 4.0e8, 4.1e9, 1.5e10", "RPBE": "1.1e8, 7.3e8, 6.3e9, 2.1e10", "fastest_over_slowest": "5.8, 4.1, 2.7, 2.2"}, "hopping along the step's foot": {"prefactor": "1.0e12, 1.0e12, 1.0e12, 1.0e12 (from vibrations of 1.5, 2.1 and 3.3 THz at the site, and 3.1 and 3.2 THz across the saddle)", "r²SCAN+rVV10": "8.6e2, 5.7e4, 6.9e6, 9.8e7", "PBEsol": "5.8e2, 4.2e4, 5.5e6, 8.2e7", "RPBE": "1.5e4, 5.5e5, 3.5e7, 3.4e8", "fastest_over_slowest": "25, 13, 6.3, 4.2"}, "descending by a hop": {"prefactor": "1.2e12, 1.2e12, 1.2e12, 1.2e12 (from vibrations of 1.6, 1.7 and 4.1 THz at the site, and 2.2 and 4.0 THz across the saddle)", "r²SCAN+rVV10": "4.6e2, 3.6e4, 5.2e6, 8.3e7", "PBEsol": "2.2e2, 2.0e4, 3.4e6, 6.0e7", "RPBE": "1.9e3, 1.1e5, 1.2e7, 1.5e8", "fastest_over_slowest": "8.5, 5.5, 3.4, 2.6"}}, "sites_and_saddles_in_r²SCAN+rVV10": {"terrace site": {"nearest_neighbours_A": "1 Os at 2.75, 1 Os at 2.76, 1 Os at 2.81", "distance_beyond_the_edge's_row_A": -3.87, "height_over_the_edge's_row_A": 2.29, "most_displaced_atom_of_the_slab": "Os, by 0.07 Å", "adatom's_Bader_charge_e": 0.35, "adatom's_Hirshfeld_moment_muB": 0.0, "change_in_the_work_function_eV": -0.27, "atoms_around_the_adatom_A": "Bi 0.00 0.00 0.00; Os 1.41 -0.25 -2.35; Os -1.41 -0.25 -2.35; Os 0.00 2.15 -1.81; Os 0.00 -2.53 -2.90; Os 2.75 2.12 -1.86; Os -2.75 2.12 -1.86"}, "saddle on the terrace": {"nearest_neighbours_A": "1 Os at 2.69, 1 Os at 2.72, 1 Os at 3.20", "distance_beyond_the_edge's_row_A": -3.38, "height_over_the_edge's_row_A": 2.33, "most_displaced_atom_of_the_slab": "Os, by 0.05 Å", "adatom's_Bader_charge_e": 0.35, "adatom's_Hirshfeld_moment_muB": 0.0, "change_in_the_work_function_eV": -0.32, "adatom's_rough_share_of_the_motion_along_the_path": 0.97, "atoms_around_the_adatom_A": "Bi 0.00 0.00 0.00; Os -0.60 -0.72 -2.52; Os 0.82 1.67 -1.98; Os -1.92 1.63 -1.99; Os 2.17 -0.70 -2.50; Os -0.57 3.84 -1.53"}, "site at the brink": {"energy_over_the_terrace_site_eV": 0.0, "nearest_neighbours_A": "2 Os at 2.77, 1 Os at 2.78", "distance_beyond_the_edge's_row_A": -0.66, "height_over_the_edge's_row_A": 2.32, "most_displaced_atom_of_the_slab": "Os, by 0.04 Å", "adatom's_Bader_charge_e": 0.27, "adatom's_Hirshfeld_moment_muB": 0.0, "change_in_the_work_function_eV": -0.18, "atoms_around_the_adatom_A": "Bi 0.00 0.00 0.00; Os 1.39 1.17 -2.09; Os -1.39 1.17 -2.09; Os 0.00 -1.04 -2.58; Os -2.76 -1.03 -2.61; Os 2.76 -1.03 -2.61"}, "saddle of the descent by a hop": {"energy_over_the_terrace_site_eV": 0.558, "nearest_neighbours_A": "2 Os at 2.66", "distance_beyond_the_edge's_row_A": 1.5, "height_over_the_edge's_row_A": 1.71, "most_displaced_atom_of_the_slab": "Os, by 0.13 Å", "adatom's_Bader_charge_e": 0.24, "adatom's_Hirshfeld_moment_muB": 0.0, "change_in_the_work_function_eV": -0.16, "adatom's_rough_share_of_the_motion_along_the_path": 1.0, "atoms_around_the_adatom_A": "Bi 0.00 0.00 0.00; Os -1.48 -1.04 -1.95; Os 1.48 -1.04 -1.95; Os 0.00 0.33 -3.77; Os 0.00 -3.27 -2.49; Os -1.37 2.61 -3.34; Os 1.37 2.61 -3.34"}, "site at the step's foot": {"energy_over_the_terrace_site_eV": -0.478, "nearest_neighbours_A": "2 Os at 2.89, 1 Os at 2.90, 2 Os at 2.95", "distance_beyond_the_edge's_row_A": 2.58, "height_over_the_edge's_row_A": 0.33, "most_displaced_atom_of_the_slab": "Os, by 0.06 Å", "adatom's_Bader_charge_e": 0.29, "adatom's_Hirshfeld_moment_muB": 0.0, "change_in_the_work_function_eV": -0.12, "atoms_around_the_adatom_A": "Bi 0.00 0.00 0.00; Os 0.00 -1.07 -2.68; Os 1.39 1.25 -2.21; Os -1.39 1.25 -2.21; Os 1.38 -2.45 -0.86; Os -1.39 -2.45 -0.86; Os 2.74 -1.04 -2.65; Os -2.75 -1.04 -2.65; Os 0.00 3.60 -1.72"}, "saddle along the step's foot": {"energy_over_the_terrace_site_eV": 0.06, "nearest_neighbours_A": "2 Os at 2.69, 2 Os at 3.21", "distance_beyond_the_edge's_row_A": 2.57, "height_over_the_edge's_row_A": 0.44, "most_displaced_atom_of_the_slab": "Os, by 0.12 Å", "adatom's_Bader_charge_e": 0.41, "adatom's_Hirshfeld_moment_muB": 0.0, "change_in_the_work_function_eV": -0.18, "adatom's_rough_share_of_the_motion_along_the_path": 0.97, "atoms_around_the_adatom_A": "Bi 0.00 0.00 0.00; Os 0.00 -2.51 -0.94; Os 0.00 1.31 -2.34; Os -1.37 -1.00 -2.73; Os 1.37 -1.00 -2.73; Os -2.74 -2.43 -0.98; Os 2.74 -2.43 -0.98; Os -2.75 1.29 -2.34; Os 2.75 1.29 -2.34"}}, "clean_surface": {"work_function_eV": {"r²SCAN+rVV10": 5.12, "PBEsol": 5.12, "RPBE": 4.86}}, "free_atom": {"moment_muB": {"r²SCAN+rVV10": 3.0, "PBEsol": 3.0, "RPBE": 3.0}}, "run_times": ["r²SCAN+rVV10 relaxation of a bulk metal in the DFT code (2 atoms): 18 s on 8 vCPUs (AMD EPYC).", "r²SCAN+rVV10 relaxation of a clean slab (108 atoms): 79 s on one H100.", "search for sites and paths on the learned potential PET-MAD-S v1.6.0 (109 atoms): 1,152 s on 8 vCPUs (AMD EPYC).", "r²SCAN+rVV10 single points that steer the search in the DFT code, 5 runs (109 atoms): 13 to 32 s each on one H100.", "search for sites and paths on the learned potential PET-MAD-S v1.6.0, corrected to the DFT points so far, 3 runs (109 atoms): 236 to 472 s each on 8 vCPUs (AMD EPYC, Intel Xeon).", "r²SCAN+rVV10 points that settle a minimum, and its search for lower states, in the DFT code, 3 runs (109 atoms): 92 to 103 s each on one H100.", "r²SCAN+rVV10 points that settle a saddle, and its search for lower states, in the DFT code, 3 runs (109 atoms): 99 to 143 s each on one H100.", "r²SCAN+rVV10 single point of a clean slab, with the search for lower states, in the DFT code (108 atoms): 69 s on one H100.", "r²SCAN+rVV10 states of a free atom in the DFT code (1 atoms): 66 s on 8 vCPUs (AMD EPYC).", "r²SCAN+rVV10 single points for the adatom's vibrations in the DFT code, 6 runs (109 atoms): 35 to 40 s each on one H100.", "PBEsol relaxation of a bulk metal in the DFT code (2 atoms): 9 s on 8 vCPUs (AMD EPYC).", "PBEsol relaxation of a clean slab, 2 runs (108 atoms): 11 to 28 s each on one H100.", "PBEsol single point of a clean slab, with the search for lower states, in the DFT code (108 atoms): 27 s on one H100.", "PBEsol states of a free atom in the DFT code (1 atoms): 13 s on 8 vCPUs (AMD EPYC).", "PBEsol points that settle a minimum, and its search for lower states, in the DFT code, 3 runs (109 atoms): 32 to 37 s each on one H100.", "PBEsol points that settle a saddle, and its search for lower states, in the DFT code, 3 runs (109 atoms): 43 to 45 s each on one H100.", "RPBE relaxation of a bulk metal in the DFT code (2 atoms): 9 s on 8 vCPUs (AMD EPYC).", "RPBE relaxation of a clean slab, 2 runs (108 atoms): 10 to 28 s each on one H100.", "RPBE single point of a clean slab, with the search for lower states, in the DFT code (108 atoms): 32 s on one H100.", "RPBE states of a free atom in the DFT code (1 atoms): 14 s on 8 vCPUs (AMD EPYC).", "RPBE points that settle a minimum, and its search for lower states, in the DFT code, 3 runs (109 atoms): 39 to 49 s each on one H100.", "RPBE points that settle a saddle, and its search for lower states, in the DFT code, 3 runs (109 atoms): 37 to 51 s each on one H100."]}